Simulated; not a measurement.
{"formula": "C20H18N4O15P2V4", "space_group": "P-1", "property": "magnetic ordering temperature, exchange couplings and magnons", "method": {"name": "r²SCAN+rVV10 fit to collinear orders' energies, with a classical Monte Carlo", "program": "The DFT code and UppASD 6.0.2", "known_error": "On insulators in our tests, it came within a quarter of the measured ordering temperature for 8 of 17, and was mostly too high."}, "notes": ["These values belong to the calculated collinear order, which may well not be the real one, and another order would have others.", "The couplings are from the energies of collinear orders, with the relaxed crystal held. 22 runs were made, in cells of up to 126 atoms. The k-meshes have 8 to 18 points.", "The model leaves out anisotropy, which can hold a collinear order against a small gain.", "The Curie–Weiss temperature is much rougher than an ordering temperature, and can have the wrong sign where couplings compete.", "A coupling's neighbours are the number of such pairs that an atom of its first site has, on average.", "With the same couplings, quantum spins S would have mean-field and Curie–Weiss temperatures (S + 1)/S times as large as these classical ones.", "An element's sites are numbered as they come in the structure.", "The remaining notes are on the crystal's structure and ground state.", "Without a U, the gap in r²SCAN+rVV10 of a compound with moments on an open d shell can be several times too narrow.", "r²SCAN+rVV10 can choose the wrong magnetic order, or give one to a crystal that really has none."], "caution": "Some of these results are doubtful; see the notes after them.", "structure": {"cell": {"a": 8.232, "b": 9.093, "c": 9.532, "alpha": 96.78, "beta": 110.17, "gamma": 99.13}, "sites": [["N", "2i", 0.369, 0.0912, 0.7127], ["N", "2i", 0.4355, 0.6917, 0.3506], ["H", "2i", 0.0166, 0.7679, 0.4103], ["H", "2i", 0.0467, 0.5757, 0.7908], ["H", "2i", 0.0668, 0.7854, 0.6874], ["H", "2i", 0.1976, 0.9649, 0.3345], ["H", "2i", 0.2256, 0.4723, 0.5221], ["H", "2i", 0.2393, 0.4994, 0.2671], ["H", "2i", 0.3005, 0.9946, 0.8743], ["H", "2i", 0.3543, 0.1331, 0.2832], ["H", "2i", 0.4398, 0.658, 0.7507], ["V", "2i", 0.0278, 0.8128, 0.0206], ["V", "2i", 0.4463, 0.7249, 0.1215], ["C", "2i", 0.1144, 0.8591, 0.4952], ["C", "2i", 0.1424, 0.8677, 0.6481], ["C", "2i", 0.2148, 0.9689, 0.4525], ["C", "2i", 0.2711, 0.9846, 0.7534], ["C", "2i", 0.3192, 0.5638, 0.511], ["C", "2i", 0.324, 0.5794, 0.3695], ["C", "2i", 0.3408, 0.0847, 0.5633], ["C", "2i", 0.4378, 0.6672, 0.6379], ["C", "2i", 0.4458, 0.2158, 0.3811], ["C", "2i", 0.4519, 0.2058, 0.5275], ["P", "2i", 0.2204, 0.4251, 0.8775], ["O", "1a", 0, 0, 0], ["O", "2i", 0.0324, 0.2924, 0.1455], ["O", "2i", 0.0983, 0.4968, 0.7498], ["O", "2i", 0.1045, 0.2708, 0.8789], ["O", "2i", 0.2406, 0.8184, 0.1175], ["O", "2i", 0.2757, 0.5272, 0.0309], ["O", "2i", 0.3642, 0.3919, 0.8228], ["O", "2i", 0.4808, 0.7917, 0.9846]], "relaxed_in": "r²SCAN+rVV10", "starting_structure": "a measured one from the Crystallography Open Database"}, "values": {"neel_temperature_K": null, "mean_field_temperature_K": null, "curie_weiss_temperature_K": -3.4, "model_keeps_the_order": false, "magnon_bandwidth_meV": null, "mean_spins_with_what_they_induce_μB": {"V2": 1.0}, "chief_couplings": [{"pair": "V2–V2", "distance_Å": 4.82, "neighbours": 1, "spins": "opposed", "J_meV": 0.14}, {"pair": "V2–V2", "distance_Å": 7.25, "neighbours": 1, "spins": "opposed", "J_meV": -0.06}, {"pair": "V2–V2", "distance_Å": 9.33, "neighbours": 1, "spins": "opposed", "J_meV": -0.96}]}, "ground_state": {"method": "r²SCAN+rVV10", "program": "dft", "energy_above_hull_meV_per_atom": 179, "magnetic_order": "antiferromagnetic"}, "notes_on_the_results": {"notes": ["They are fitted to E = −Σ J e·e over pairs of unit vectors, so a positive J favours parallel spins. There are 8 couplings, out to 9.3 Å, which take in those of longer bonds. Of the couplings, 5 are too small to tell from none, and taken as none. The fit misses the energies by 0.04 meV per spin, where those energies span 1.2 meV per spin. So large a misfit could hide weak couplings that matter, so the results are rough. One of the orders lies 0.14 meV per spin below the calculated order.", "All of one atom's couplings add up to: V2 +0.88 meV. In such a sum each counts as positive where it favours this order. In the model, parallel spins lie 0.88 meV per spin above this order, with the structure held.", "Cooled in UppASD, the model ends in a spiral or canted state, 0.14 meV per spin below this order. That gain is 23.6% of the cooled state's energy. In that state the V2–V2 pairs at 4.82 Å that are opposed in this order have a mean cosine of +1.00.", "In a classical Monte Carlo (UppASD) the cooled state orders at 0.56 K, against 4.5 K in mean field. Since that state isn't the collinear order that was calculated, neither of its temperatures is given as a value. In one direction its order has next to no stiffness, since its layers or chains are hardly coupled or since couplings cancel, and a lone layer or chain of such spins never quite orders. So the Monte Carlo's figure is only an estimate: the temperature at which the order spreads across the finite sample that was simulated, or across one of its layers. Whether and where the real crystal orders would depend on its anisotropy and on quantum fluctuations, which are left out."]}, "run_times": {"this_property": ["r²SCAN+rVV10 single point, 22 runs (spin-polarised): from 19 s (63 atoms, 18 k-points) to 54 s (126 atoms, 12 k-points) on 16 vCPUs (AMD EPYC), summing to 14 min.", "UppASD, classical Heisenberg Monte Carlo temperature scan with the model's ground state (2 spins and 3 couplings per cell, supercells of some thousands of spins): 73 s on 16 vCPUs (AMD EPYC).", "Together these used 4.0 vCPU-hours."]}}